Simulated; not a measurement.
{"formula": "La2SnBi", "space_group": "Cmcm", "property": "orbital make-up of the electronic states", "method": {"name": "r²SCAN+rVV10, with Löwdin's projections of the states", "program": "our DFT code", "known_error": "In our tests on 61 crystals, our DFT code and VASP agreed within 0.05 eV on a centre and 1 point on a share nine times in ten, but another choice of orbitals often changes a share by 10 to 60% of itself, and typically moves a centre by 0.1 eV, or by 0.3 for an early metal's d and 0.7 for a metal's p."}, "notes": ["Our DFT code projects the states on free atoms' orbitals, made orthogonal by Löwdin's method, and our own script averages over energy, so counts and shares are approximate.", "A shell's centre is the mean energy of the middle 80% of its filled states, over all its element's atoms, and its marks are the means around their 10% and 90% points. Its count includes its share of the bonds, so a formally empty shell has one too.", "Energies are from the Fermi level, and states are counted down to −12 eV, or −17 for La 5d, Sn 5s, Sn 5p, Bi 6s and Bi 6p. A shell may have gaps between its marks, so its centre is a mean and needn't be a level. Weight in a distant band can pull a mark far out, and the centre too.", "Densities of states are of both spins, and are converged to about 5%, except beside narrow peaks and in dips. Those at the Fermi level are averaged over about 0.1 eV, so beside a steep edge they take in its tail.", "The rest of the states lies in shells that aren't named, such as most elements' outer s, or in no orbital, as between the atoms. Most metals' empty p shells aren't projected on, so their neighbours' counts and shares take in part of that weight.", "The d shell of La is wide enough to take in part of the neighbours' states, so its weight in the filled states and at the Fermi level can be too high.", "The f shell of La is empty in the free atom, so its count is mixed in from other states, and its weight in the filled states and at the Fermi level depends much on the projection.", "These states are calculated without spin–orbit coupling, which would split Bi 6p and Sn 5p."], "structure": {"cell": {"a": 4.77, "b": 25.308, "c": 4.542}, "sites": [["La", "4c", 0, 0.0623, 0.25], ["La", "4c", 0, 0.3175, 0.25], ["Sn", "4c", 0, 0.4571, 0.25], ["Bi", "4c", 0, 0.1884, 0.25]], "relaxed_in": "r²SCAN+rVV10", "starting_structure": "a calculated one from the Alexandria database"}, "values": {"filled_shells": {"La 5d": {"electrons_per_atom": 2.1, "centre_eV": null, "lower_mark_eV": null, "upper_mark_eV": -0.3}, "La 4f": {"electrons_per_atom": 0.1, "centre_eV": -1.45, "lower_mark_eV": -3.9, "upper_mark_eV": -0.3}, "Sn 5s": {"electrons_per_atom": 1.4, "centre_eV": -7.13, "lower_mark_eV": -8.5, "upper_mark_eV": -5.0}, "Sn 5p": {"electrons_per_atom": 2.8, "centre_eV": -1.92, "lower_mark_eV": -4.0, "upper_mark_eV": -0.8}, "Bi 6s": {"electrons_per_atom": 1.6, "centre_eV": -10.44, "lower_mark_eV": -10.7, "upper_mark_eV": -10.3}, "Bi 6p": {"electrons_per_atom": 3.6, "centre_eV": -1.94, "lower_mark_eV": -3.0, "upper_mark_eV": -1.2}}, "states_at_the_fermi_level_per_eV_per_atom": 0.5, "mean_states_per_eV_per_atom_in_ranges_from_the_fermi_level": {"−1.5 to 0 eV": 0.63, "−0.3 to 0 eV": 0.61, "0 to 0.3 eV": 0.37, "0 to 1.5 eV": 0.7}, "shares_at_the_fermi_level_percent": {"La 5d": 67, "Sn 5p": 21, "La 4f": 4, "Bi 6p": 3, "the rest": 3}, "states_at_the_fermi_level_per_eV_per_atom_of_its_element": {"La 5d": 0.67, "La 4f": 0.044, "Sn 5s": 0.004, "Sn 5p": 0.43, "Bi 6s": 0.001, "Bi 6p": 0.067}}, "ground_state": {"method": "r²SCAN+rVV10", "program": "our DFT code", "energy_above_hull_meV_per_atom": 26, "magnetic_order": "none"}, "notes_on_the_results": {"notes": ["Part of La 5d lies far down, among the s bands, which pull its lower mark down to −6.3 eV, and can pull its centre too, which comes out at −1.85 eV, so neither is given as a value.", "Within 1.5 eV of the Fermi level the density of states, per eV and atom and averaged over about 0.1 eV, is highest (1.63) at the upper end of that range. Within 1.5 eV of the Fermi level it is lowest (0.17) at −0.70 eV."]}, "run_times": {"this_property": ["Our DFT code, r²SCAN+rVV10 single point with density of states (8 atoms, 8×8×8 k-mesh, 2,940-point k-mesh for the density of states): 78 s on 16 vCPUs (AMD EPYC)."]}}